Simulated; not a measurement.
{"formula": "ZnSnF4", "space_group": "P-1", "property": "phonon spectrum", "method": {"name": "harmonic phonons by finite displacements in r²SCAN", "program": "The DFT code for the forces and phonopy 4.13 for the interpolation, with our own scripts for the force constants and sums", "known_error": "In our tests of r²SCAN on insulators without moments, the highest optical frequency at Γ, without any longitudinal shift, was typically 1.3% from the measured one (91 crystals) and the entropy at 298 K 1.2% (62), with nine in ten within about 6 and 4%, but one soft polar mode was 30% too low."}, "notes": ["The force constants are from frozen waves at 8 distinct wavevectors, on a superlattice that is at least 10 Å across.", "The LO–TO splitting is from Born charges and ε∞ found by perturbation theory with r²SCAN.", "The optical frequencies at Γ are without the shift of the longitudinal modes.", "The sums over the modes are given whether or not the crystal survives to each temperature, and leave out anharmonicity and thermal expansion.", "An instability between the calculated wavevectors could be missed, as could a weak one to a uniform strain.", "The Debye temperature is that of a Debye spectrum with the same mean frequency, and can lie far from the usual one, which rests on the sound waves.", "Wavevectors q are in the reciprocal axes of the conventional cell.", "The values leave out spin–orbit coupling.", "The remaining notes are on the crystal's structure and ground state.", "The gap of a halide in r²SCAN is typically 25 to 35% too narrow, by our tests."], "caution": "Some of these results are doubtful; see the notes after them.", "values": {"has_imaginary_modes": null, "highest_frequency_cm-1": 504, "optical_frequencies_at_gamma_cm-1": [54, 56, 68, 94, 117, 121, 123, 131, 135, 140, 167, 171, 179, 192, 201, 206, 214, 225, 240, 247, 254, 257, 279, 283, 292, 305, 325, 331, 385, 391, 424, 436, 486], "highest_longitudinal_frequency_at_gamma_cm-1": 502, "frequencies_at_zone_boundary_cm-1": {"q = (1/2, 1/2, 0)": [9, 52, 54, 70, 80, 91, 99, 117, 126, 136, 141, 146, 155, 156, 161, 170, 179, 196, 215, 226, 228, 243, 254, 255, 274, 278, 290, 316, 318, 336, 370, 371, 421, 432, 441, 476], "q = (0, 0, 1/2)": [20, 51, 56, 66, 72, 93, 98, 104, 108, 125, 138, 149, 156, 158, 169, 185, 190, 192, 208, 210, 225, 240, 261, 263, 270, 273, 285, 305, 330, 335, 372, 384, 425, 435, 448, 480], "q = (1/2, 1/2, 1/2)": [31, 42, 62, 80, 87, 98, 100, 106, 122, 132, 137, 146, 149, 166, 168, 178, 186, 191, 194, 221, 232, 237, 250, 254, 260, 272, 295, 309, 315, 363, 365, 382, 414, 442, 446, 465], "q = (0, 1/2, 0)": [34, 46, 60, 71, 82, 95, 99, 109, 117, 121, 132, 150, 169, 171, 182, 189, 201, 201, 210, 214, 223, 240, 240, 255, 278, 282, 293, 314, 332, 338, 371, 372, 384, 411, 477, 478], "q = (1/2, 0, 0)": [37, 56, 61, 75, 82, 92, 97, 113, 118, 132, 136, 138, 141, 160, 172, 176, 190, 190, 201, 205, 230, 250, 255, 258, 264, 272, 287, 303, 319, 336, 351, 357, 398, 425, 489, 504], "q = (0, 1/2, 1/2)": [39, 48, 67, 69, 78, 96, 99, 111, 121, 127, 134, 149, 150, 159, 176, 185, 192, 196, 201, 220, 229, 239, 247, 248, 258, 262, 292, 299, 347, 362, 363, 381, 395, 413, 469, 475], "q = (1/2, 0, 1/2)": [46, 63, 65, 73, 88, 93, 98, 104, 115, 128, 140, 150, 154, 156, 163, 166, 184, 192, 215, 220, 226, 247, 249, 256, 266, 269, 300, 304, 314, 342, 351, 367, 380, 454, 482, 489]}, "dispersion_cm-1": {"(ζ, 0, 0)": {"ζ = 0": [0, 0, 0, 54, 61, 73, 94, 118, 121, 123, 131, 136, 140, 167, 177, 188, 201, 203, 208, 214, 236, 247, 249, 257, 258, 283, 284, 292, 309, 327, 331, 386, 424, 429, 486, 503], "ζ = 1/4*": [16, 39, 52, 64, 69, 83, 99, 114, 118, 120, 132, 142, 143, 166, 169, 183, 189, 201, 204, 210, 238, 248, 253, 256, 262, 271, 285, 303, 315, 324, 347, 372, 401, 438, 485, 504], "ζ = 1/2": [37, 56, 61, 75, 82, 92, 97, 113, 118, 132, 136, 138, 141, 160, 172, 176, 190, 190, 201, 205, 230, 250, 255, 258, 264, 272, 287, 303, 319, 336, 351, 357, 398, 425, 489, 504]}, "(0, ζ, 0)": {"ζ = 0": [0, 0, 0, 54, 68, 86, 94, 121, 122, 131, 134, 140, 145, 167, 173, 180, 192, 201, 211, 214, 240, 243, 247, 257, 264, 283, 292, 304, 320, 331, 352, 390, 423, 424, 459, 486], "ζ = 1/4*": [32, 38, 42, 56, 77, 89, 96, 113, 120, 129, 132, 146, 160, 171, 174, 180, 194, 199, 210, 217, 232, 240, 248, 261, 269, 279, 295, 309, 322, 336, 356, 381, 411, 418, 466, 484], "ζ = 1/2": [34, 46, 60, 71, 82, 95, 99, 109, 117, 121, 132, 150, 169, 171, 182, 189, 201, 201, 210, 214, 223, 240, 240, 255, 278, 282, 293, 314, 332, 338, 371, 372, 384, 411, 477, 478]}, "(0, 0, ζ)": {"ζ = 0": [0, 0, 0, 54, 64, 94, 94, 117, 121, 131, 135, 140, 166, 167, 176, 180, 199, 201, 214, 215, 227, 244, 247, 257, 273, 283, 292, 292, 323, 331, 364, 385, 424, 434, 443, 486], "ζ = 1/4*": [22, 30, 38, 64, 71, 87, 98, 107, 117, 126, 136, 153, 159, 165, 170, 183, 188, 197, 206, 218, 230, 237, 258, 264, 268, 277, 284, 304, 326, 332, 371, 383, 425, 434, 445, 483], "ζ = 1/2": [20, 51, 56, 66, 72, 93, 98, 104, 108, 125, 138, 149, 156, 158, 169, 185, 190, 192, 208, 210, 225, 240, 261, 263, 270, 273, 285, 305, 330, 335, 372, 384, 425, 435, 448, 480]}}, "density_of_states": {"bin_width_cm-1": 40, "percent_of_modes": [3, 9, 12, 13, 13, 10, 13, 7, 6, 5, 4, 4, 2]}, "mean_frequency_cm-1": 219, "mean_frequency_by_element_cm-1": {"Zn": 185, "Sn": 107, "F": 256}, "debye_temperature_of_the_mean_frequency_K": 420, "widest_gap_cm-1": 0, "zero_point_energy_meV_per_atom": 40.7, "vibrational_free_energy_meV_per_atom": {"50 K": 40, "100 K": 37, "200 K": 20, "298 K": -6, "600 K": -127, "1000 K": -346}, "vibrational_entropy_J_per_K_mol_atoms": {"50 K": 3.4, "100 K": 9.7, "200 K": 21.2, "298 K": 29.7, "600 K": 46.1, "1000 K": 58.6}, "isochoric_heat_capacity_J_per_K_mol_atoms": {"50 K": 5.8, "100 K": 12.8, "200 K": 19.8, "298 K": 22.3, "600 K": 24.2, "1000 K": 24.7}, "isochoric_specific_heat_at_298_K_J_per_g_K": 0.514, "mean_on_site_force_constant_N_per_m": {"Zn": 165, "Sn": 132, "F": 88}, "rms_displacement_along_one_axis_at_298_K_Å": null, "rms_displacement_along_one_axis_at_0_K_Å": null, "rms_displacement_by_axis_at_298_K_Å": null}, "structure": {"cell": {"a": 5.021, "b": 5.444, "c": 6.663, "alpha": 72.8, "beta": 70.86, "gamma": 89.57}, "sites": [["Zn", "1a", 0, 0, 0], ["Zn", "1e", 0.5, 0.5, 0], ["Sn", "2i", 0.2309, 0.7327, 0.5659], ["F", "2i", 0.0203, 0.9731, 0.3089], ["F", "2i", 0.1816, 0.4533, 0.3058], ["F", "2i", 0.236, 0.3486, 0.88], ["F", "2i", 0.3481, 0.829, 0.8787]], "relaxed_in": "r²SCAN", "starting_structure": "a calculated one from the Alexandria database"}, "ground_state": {"method": "r²SCAN", "program": "dft", "energy_above_hull_meV_per_atom": 19, "magnetic_order": "none"}, "notes_on_the_results": {"notes": ["No mode is imaginary at the wavevectors that were calculated. Between them the interpolation dips to 10i cm⁻¹ in a few modes, which is probably its own error. Calculated directly at q = (1/8, 0, −1/8), where it gave 8i, the lowest mode is 22 cm⁻¹.", "The zone's boundary is listed only where a wave doubles the cell. The softest mode there has 91% of its kinetic energy on Sn. Sn moves furthest.", "The spectrum has no gap wider than 6 cm⁻¹.", "The displacements are unsettled and may be far off, and the sums at 50 to 200 K are less sure than the rest, since they rest on the longest waves, which the interpolation makes too soft.", "A mode at Γ or on the zone's boundary is too soft, beside the calculation's noise, to be sure of its frequency or that it's real.", "The dispersion's lines are in the reciprocal axes of the conventional cell, and run from Γ up to the wave that doubles the primitive cell. A point with * is interpolated, which is least sure for the lowest branches, and can make a real mode imaginary. At ζ = 0 the longitudinal modes have their shift for that direction. Here the interpolation may well make the lowest modes too soft."]}, "run_times": {"this_property": ["r²SCAN single point, 44 runs (12 atoms, 96 k-points): 12 to 18 s each on 4 vCPUs (AMD EPYC), summing to 10 min.", "r²SCAN single point, 153 runs: from 7 s (24 atoms, 48 k-points) to 53 s (96 atoms, 12 k-points) on 16 vCPUs, summing to 39 min.", "r²SCAN DFPT permittivity and Born charges with their ground state (12 atoms, 60 k-points, further k-points of its own for the field's response): 18 s on 16 vCPUs (AMD EPYC).", "phonopy, phonon spectrum and thermal properties from given force constants (12 atoms): 6 s on 4 vCPUs (AMD EPYC).", "phonopy, phonon density of states from given force constants (12 atoms): 3 s on 4 vCPUs (AMD EPYC).", "phonopy, phonon dispersion from given force constants (12 atoms): 1 s on 4 vCPUs (AMD EPYC).", "Together these used 11 vCPU-hours."]}}